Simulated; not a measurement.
{"formula": "LaRhSb2", "space_group": "P4/nmm", "property": "electric field gradients and quadrupole couplings", "method": {"name": "r²SCAN+rVV10", "program": "dft", "known_error": "In our tests on 74 crystals, none a known magnet or with a U, 83 quadrupole couplings lay typically 10% from the measured ones, but small ones can be far off, and in four salts with nearly degenerate d orbitals Fe's Mössbauer splittings were mostly 1.6 to 3 times too large."}, "notes": ["The gradients are for atoms at rest. Vzz is the tensor's principal value of largest size. A coupling is the size of eQVzz/h, for the isotope's tabulated quadrupole moment Q (Stone, IAEA, INDC(NDS)-0833, 2021). A site's number counts its element's sites in the structure's order.", "Spin–orbit coupling is left out, which can move the gradients at and beside Sb. In our tests it moved some heavy elements' by next to nothing, and Bi's in Bi₂Se₃ by over half.", "The gradients are those of the magnetic state, whose order, uneven filling of the orbitals or slight distortion can give a site a gradient or an asymmetry that the structure's symmetry forbids. Where it makes a site's atoms differ, the largest is given. An NQR line leaves out the hyperfine field of that order, which would split it.", "The remaining notes are on the crystal's structure and ground state.", "The magnetic orders were compared without spin–orbit coupling, which is strong on Rh, and can change which is lowest."], "caution": "Some of these results are doubtful; see the notes after them.", "values": {"sites": {"La": {"Vzz_1e21_V_per_m2": -4.23, "asymmetry": 0.0, "isotope": "139La", "quadrupole_coupling_size_MHz": 21.1, "highest_NQR_line_MHz": 4.52}, "Rh": {"Vzz_1e21_V_per_m2": -1.09, "asymmetry": 0.0}, "Sb1": {"Vzz_1e21_V_per_m2": -38.9, "asymmetry": 0.0, "Vzz_axis": "along c", "isotope": "121Sb", "quadrupole_coupling_size_MHz": 510, "highest_NQR_line_MHz": 153}, "Sb2": {"Vzz_1e21_V_per_m2": 0.62, "asymmetry": 0.0, "Vzz_axis": "along c", "isotope": "121Sb", "quadrupole_coupling_size_MHz": 8.19, "highest_NQR_line_MHz": 2.46}}}, "structure": {"origin_choice": 2, "cell": {"a": 4.405, "c": 10.318}, "sites": [["La", "2c", 0.25, 0.25, 0.2519], ["Rh", "2a", 0.75, 0.25, 0], ["Sb", "2b", 0.75, 0.25, 0.5], ["Sb", "2c", 0.25, 0.25, 0.8603]], "relaxed_in": "r²SCAN+rVV10", "starting_structure": "a calculated one from the Alexandria database"}, "ground_state": {"method": "r²SCAN+rVV10", "program": "dft", "energy_above_hull_meV_per_atom": 77, "magnetic_order": "ferromagnetic", "kind_of_order_is_decided_in_this_method": false}, "notes_on_the_results": {"notes": ["By Löwdin's projections, Sb1's p orbital along the axis of Vzz holds 1.39 electrons, and the two across it 1.00 each on average; Sb2's p orbital along the axis of Vzz holds 1.16 electrons, and the two across it 1.15 each on average. These counts move charge from anions to cations, so they compare only between sites with like neighbours, and to about 0.03 electron. In our tests such counts followed large changes of a gradient, but not always those of about 10%.", "At La and Rh, a coarser mesh of k-points may change the gradient by up to a quarter, or by 0.04 × 10²¹ V/m² where it is small.", "The remaining notes are on the crystal's structure and ground state.", "The magnetic order is undecided, since the lowest states are too close to rank with confidence. DFT often gives a metal weak moments that the real one lacks, so this one's may not be real."]}, "run_times": {"this_property": ["r²SCAN+rVV10 single point with electric field gradients, 2 runs (8 atoms, spin-polarised): 40 s (968 k-points) and 77 s (1,960 k-points) on 16 vCPUs (AMD EPYC).", "r²SCAN+rVV10 single point (8 atoms, 512 k-points, spin-polarised): 30 s on 16 vCPUs (AMD EPYC).", "Together these used 39 vCPU-minutes."]}}